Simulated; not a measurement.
{"series": "Reduction of Ru(VI) with 4 × fluoride, at a net charge of q, to Ru(IV), with a proton for each electron", "what_changes": "the net charge q, by protons", "about": "These values are gathered from the members' own records, and the series may have further members that aren't given here. A pair of members is compared in the methods that have both. The methods disagree on it if two put it in opposite orders, each by more than any stated margin, and it's otherwise too close to tell if one is within that margin. Signs are counted likewise. A percentage is null where the mean size is within the margin. Agreement between methods doesn't show that they're right.", "quantities": [{"quantity": "standard potential against the hydrogen electrode, in V, with 12 outer waters", "methods_and_checks": ["Single points in def2-TZVPD and SMD water, with any CCSD(T) in a local approximation (DLPNO) and near its basis limit, on B3LYP-D4's structures and vibrations of the lowest forms that a learned potential proposed, at 25 °C. Any CCSD(T) has ωB97M-V's outer waters. All methods share their arrangements, which scatter by about 6 kJ/mol a solute, so small differences between members may be chance. Against 76 potentials that were measured, or follow from measured constants, ωB97M-V's values with 12 outer waters were 0.20 V off on average (34% of their mean size), with a mean error of +0.12. The other methods' average misses were: PBE0-D3(BJ) 0.19, r²SCAN-D4 0.31, CCSD(T) 0.08 (on 12). Between like-charged cases that differ only in the ion or the ligand, the 104 changes were off by 35% of their measured mean size, and 96% of the 83 of 0.2 V or more had the right sign. Within one oxidation state, the 46 changes were off by 14% of their measured mean size, and 100% of the 35 of 0.2 V or more had the right sign. The check of ωB97M-V, whose marks were 0.3 V, 50% and 85%, was passed."], "members": [{"member": "q = 0", "note": "[RuOF₄(H₂O)] + 2 H⁺ + 2 e⁻ ⇌ [RuF₄(H₂O)₂]. Its record lists a doubt.", "ωB97M-V": 2.19, "PBE0-D3(BJ)": 1.92, "r²SCAN-D4": 1.46}, {"member": "q = −1", "note": "[RuOF₄(OH)]⁻ + 2 H⁺ + 2 e⁻ ⇌ [RuF₄(OH)(H₂O)]⁻. For a cluster of [RuOF₄(OH)]⁻: Its closed shell is unstable: letting the spins polarise lowers PBE0's energy by 0.01 eV in a small basis, but the energies are the closed shell's. Its record lists a doubt.", "ωB97M-V": 1.92, "PBE0-D3(BJ)": 1.75, "r²SCAN-D4": 1.33}], "agreement": {"margin": 0.05, "all methods": {"on_each_member's_sign": {"agree": 2, "disagree": 0}, "on_each_pair's_order": {"agree": 1, "disagree": 0}}, "PBE0-D3(BJ) against ωB97M-V": {"on_each_member's_sign": {"agree": 2, "disagree": 0}, "on_each_pair's_order": {"agree": 1, "disagree": 0}, "mean_difference": -0.22, "mean_absolute_difference_as_percent_of_the_mean_size": 10.7, "mean_absolute_difference_in_changes_between_members_as_percent_of_their_mean_size": 37.0}, "r²SCAN-D4 against ωB97M-V": {"on_each_member's_sign": {"agree": 2, "disagree": 0}, "on_each_pair's_order": {"agree": 1, "disagree": 0}, "mean_difference": -0.66, "mean_absolute_difference_as_percent_of_the_mean_size": 32.1, "mean_absolute_difference_in_changes_between_members_as_percent_of_their_mean_size": 51.9}}}, {"quantity": "standard potential against the hydrogen electrode, in V, with no outer waters", "methods_and_checks": ["Single points in def2-TZVPD and SMD water, with any CCSD(T) in a local approximation (DLPNO) and near its basis limit, on B3LYP-D4's structures and vibrations of the lowest forms that a learned potential proposed, at 25 °C. Each species' form was chosen by ωB97M-V, allowing for outer waters, and so needn't be its lowest without them, or in another method. Against 76 potentials that were measured, or follow from measured constants, ωB97M-V's values with no outer waters were 0.47 V off on average (83% of their mean size), with a mean error of +0.43. The other methods' average misses were: PBE0-D3(BJ) 0.36, r²SCAN-D4 0.27, LC-ωPBE-D3(BJ) 0.44, CCSD(T) 0.29 (on 12). Between like-charged cases that differ only in the ion or the ligand, the 104 changes were off by 29% of their measured mean size, and 99% of the 83 of 0.2 V or more had the right sign. Within one oxidation state, the 46 changes were off by 18% of their measured mean size, and 100% of the 35 of 0.2 V or more had the right sign. The check of ωB97M-V, whose marks were 0.3 V, 50% and 85%, was missed."], "members": [{"member": "q = 0", "note": "[RuOF₄(H₂O)] + 2 H⁺ + 2 e⁻ ⇌ [RuF₄(H₂O)₂]. Its record lists a doubt.", "ωB97M-V": 2.03, "PBE0-D3(BJ)": 1.8, "r²SCAN-D4": 1.34, "LC-ωPBE-D3(BJ)": 2.02}, {"member": "q = −1", "note": "[RuOF₄(OH)]⁻ + 2 H⁺ + 2 e⁻ ⇌ [RuF₄(OH)(H₂O)]⁻. Its record lists a doubt.", "ωB97M-V": 1.77, "PBE0-D3(BJ)": 1.59, "r²SCAN-D4": 1.17, "LC-ωPBE-D3(BJ)": 1.81}], "agreement": {"margin": 0.05, "all methods": {"on_each_member's_sign": {"agree": 2, "disagree": 0}, "on_each_pair's_order": {"agree": 1, "disagree": 0}}, "PBE0-D3(BJ) against ωB97M-V": {"on_each_member's_sign": {"agree": 2, "disagree": 0}, "on_each_pair's_order": {"agree": 1, "disagree": 0}, "mean_difference": -0.205, "mean_absolute_difference_as_percent_of_the_mean_size": 10.8, "mean_absolute_difference_in_changes_between_members_as_percent_of_their_mean_size": 19.2}, "r²SCAN-D4 against ωB97M-V": {"on_each_member's_sign": {"agree": 2, "disagree": 0}, "on_each_pair's_order": {"agree": 1, "disagree": 0}, "mean_difference": -0.645, "mean_absolute_difference_as_percent_of_the_mean_size": 33.9, "mean_absolute_difference_in_changes_between_members_as_percent_of_their_mean_size": 34.6}, "LC-ωPBE-D3(BJ) against ωB97M-V": {"on_each_member's_sign": {"agree": 2, "disagree": 0}, "on_each_pair's_order": {"agree": 1, "disagree": 0}, "mean_difference": 0.015, "mean_absolute_difference_as_percent_of_the_mean_size": 1.3, "mean_absolute_difference_in_changes_between_members_as_percent_of_their_mean_size": 19.2}}}]}